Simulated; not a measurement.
{"formula": "Cr3CoB3", "space_group": "Cmcm", "property": "relaxed structure and formation energy", "method": {"name": "r²SCAN", "program": "dft", "known_error": "On magnetic metals in our tests, it missed measured formation enthalpies by 0.08 eV per atom and volumes by 2% on average. Its competing phases and elements may have used any of our builds. Put on one zero, their energies agreed within 0.13 meV per atom in nine of ten, but about one magnetic run in fifty ended in another state."}, "notes": ["A learned potential took the relaxation's first steps, and DFT finished it. No distortion of lower symmetry was looked for, except any that an order of spins or orbitals brings, so the crystal may be unstable against one.", "The hull is built from a list of measured and predicted phases of these elements, in the same method. Most of those were relaxed by a learned potential and then loosely by DFT, which in a few left the potential's cell as it was.", "In our tests the cohesive energies of 22 transition metals missed by 0.4 eV per atom on average, and a compound carries its elements' errors in proportion.", "The states at the Fermi level are averaged over about 0.1 eV.", "A label such as Cr1 counts that element's sites, in the structure's order.", "Our list of phases has no other structure of this formula, so none was compared.", "r²SCAN puts the magnetic metals Cr, Fe and Co too low in energy beside many of their compounds, so one that has been made can seem unstable, most of all where that element is among its competing phases. In our tests, the formation energies of CoSb, Co₂P, Zr₂Co, HfCo₂, FeGe, FeSi and Cr₃Si lay about 0.1 to 0.2 eV per atom above measured ones, but those of Pt's alloys with Cr or Fe (CrPt₃, FePt, FePt₃ and Fe₃Pt) lay about as far below.", "r²SCAN can give a metal moments that are too large, or that the real one lacks, and can choose the wrong order."], "structure": {"cell": {"a": 2.973, "b": 7.964, "c": 10.256}, "sites": [["Cr", "4c", 0, 0.0027, 0.25], ["Cr", "8f", 0, 0.2912, 0.1105], ["Co", "4a", 0, 0, 0], ["B", "4c", 0, 0.7144, 0.25], ["B", "8f", 0, 0.4089, 0.6065]], "relaxed_in": "r²SCAN", "before_relaxation": {"source": "a guess, made by putting other elements into another crystal's structure, and relaxing or resizing it with learned potentials", "space_group": "Cmcm", "cell": {"a": 2.972, "b": 7.873, "c": 10.171}, "sites": [["Cr", "4c", 0, 0.006, 0.25], ["Cr", "8f", 0, 0.2919, 0.1088], ["Co", "4a", 0, 0, 0], ["B", "4c", 0, 0.7194, 0.25], ["B", "8f", 0, 0.4072, 0.6068]]}}, "values": {"formation_energy_eV_per_atom": -0.31, "energy_above_hull_meV_per_atom": 53, "cohesive_energy_eV_per_atom": 5.13, "band_gap_eV": 0.0, "states_at_fermi_level_per_eV_per_atom": 0.5, "unenhanced_sommerfeld_coefficient_mJ_per_K2_per_mol_of_atoms": 1.18, "density_g_per_cm3": 6.76, "volume_Å3_per_atom": 8.67, "magnetic_order": "antiferromagnetic", "kind_of_order_is_decided_in_this_method": true, "net_moment_μB_per_formula_unit": 0.0, "dimensions_of_bonding": 3, "is_polar": false, "nearest_neighbours_Å": {"B–B": 1.77, "Co–B": 1.98, "Cr–B": 2.15}, "neighbours": {"Cr1": "7 B (4 at 2.21, 2 at 2.25 and 1 at 2.30 Å), 2 Co at 2.56 Å and 8 Cr (4 at 2.66, 2 at 2.71 and 2 at 2.97 Å)", "Cr2": "6 B at 2.15 to 2.41 Å, 3 Co (2 at 2.50 and 1 at 2.58 Å) and 8 Cr at 2.66 to 2.97 Å", "Co": "4 B at 1.98 Å and 8 Cr (4 at 2.50, 2 at 2.56 and 2 at 2.58 Å)", "B1": "2 B at 1.77 Å (113° apart) and 7 Cr (4 at 2.15, 2 at 2.25 and 1 at 2.30 Å)", "B2": "1 B at 1.77 Å, 2 Co at 1.98 Å and 6 Cr at 2.18 to 2.41 Å"}, "shortest_distances_of_other_pairs_Å": {"Co–Co": 2.97}, "lowest_mixture_of_other_formulas": [{"formula": "CrB", "space_group": "I4_1/amd", "share_of_atoms": 0.857, "formation_energy_eV_per_atom": -0.424, "structure_is_from": "the Materials Project"}, {"formula": "Co", "share_of_atoms": 0.143}], "energy_above_that_mixture_meV_per_atom": 53}, "notes_on_the_results": {"notes": ["The formation energy is relative to antiferromagnetic bcc Cr, ferromagnetic fcc Co (lower in r²SCAN than its usual form) and α-rhombohedral B.", "The relaxed crystal is itself among the listed phases, one built by analogy with a form of W₃CoB₃."]}, "run_times": {"relaxation_and_ground_state": ["The learned potential PET-OMat, first guess at the structure, which DFT may not use (14 atoms): 9 s on 4 vCPUs (Intel Xeon).", "r²SCAN single point (14 atoms, 96 k-points, spin-polarised): 65 s on 4 vCPUs (AMD EPYC).", "r²SCAN single point (14 atoms, 450 k-points, spin-polarised, light settings): 3.4 min on 16 vCPUs (AMD EPYC).", "r²SCAN relaxation, 6 runs (spin-polarised): from 25 s (14 atoms, 300 k-points, 11 steps) to 63 s (14 atoms, 288 k-points, 17 steps) on 16 vCPUs (AMD EPYC), summing to 3.8 min.", "r²SCAN single point (14 atoms, 450 k-points, light settings): 18 s on 4 vCPUs (AMD EPYC).", "r²SCAN single point, 61 runs (spin-polarised): from 8 s to 47 s (both of those: 14 atoms, 450 k-points, light settings) on 16 vCPUs, summing to 25 min.", "r²SCAN single point with band energies (14 atoms, 864 k-points, bands at 325 k-points, spin-polarised): 47 s on 16 vCPUs (AMD EPYC).", "Together these used 8.8 vCPU-hours."]}}